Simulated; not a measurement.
{"formula": "K3AsS3", "space_group": "P2_13", "property": "second-order optical susceptibility", "method": {"name": "r²SCAN perturbation theory to third order, for the electrons at low frequency with the ions held, on the structure from r²SCAN+rVV10", "program": "The DFT code, with our own scripts for the figures over directions", "known_error": "In our tests on 17 crystals with gaps over 1.5 eV in r²SCAN, a main entry was typically 15% from the one measured with infrared light and at worst 3 times it, in NaNO₂, and small entries were far rougher."}, "notes": ["The response has local fields but no excitons, and keeps r²SCAN's own gap, which is about 3.0 eV on its k-mesh, though a mesh can miss the band edges.", "d is half of χ⁽²⁾, in Voigt's notation with x, y and z along a, b and c. Symmetry, and Kleinman's at low frequency, gives the entries that aren't listed, and all change sign in the inverted crystal.", "A powder's d is Kurtz and Perry's root mean square over orientations, which ignores phase matching. The largest d is a size, without its sign.", "Miller's ratio is the powder's d over the cube of the mean linear susceptibility.", "A direction in square brackets is a lattice vector's.", "The remaining notes are on the crystal's structure and ground state.", "The gap in r²SCAN+rVV10 is typically 20 to 30% too narrow, by our tests."], "structure": {"cell": {"a": 9.294}, "sites": [["K", "4a", 0.0742, 0.0742, 0.0742], ["K", "4a", 0.3116, 0.3116, 0.3116], ["K", "4a", 0.8148, 0.8148, 0.8148], ["As", "4a", 0.5248, 0.5248, 0.5248], ["S", "12b", 0.0064, 0.2073, 0.4029]], "relaxed_in": "r²SCAN+rVV10", "starting_structure": "a calculated one from the Materials Project"}, "values": {"powder_d_pm_per_V": 0.43, "largest_d_with_pump_and_harmonic_polarised_alike_pm_per_V": 0.58, "light_polarised_for_that_d": "along [111]", "d_pm_per_V": {"d14": -0.5}, "refractive_index": 1.864, "miller_ratio_pm_per_V": 0.028}, "ground_state": {"method": "r²SCAN+rVV10", "program": "dft", "energy_above_hull_meV_per_atom": 0, "magnetic_order": "none"}, "run_times": {"this_property": ["r²SCAN DFPT Raman tensors and χ⁽²⁾ with their ground state (28 atoms, 3×3×3 k-mesh, further k-points of its own for the field's response): 3.3 min on 16 vCPUs (Intel Xeon)."]}}